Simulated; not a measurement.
{"fragment": "CHCH2CHC", "formula": "C4H4", "face": "Ru(0001)", "about": "Part of a network of reactions for the thermal atomic layer deposition of Ru on itself. The slab was cut from the crystal at rev-vdW-DF2's lattice (a = 2.711, c = 4.276 Å), and is 6.4 Å thick, with its lowest 50% of atoms held. In rev-vdW-DF2's tests of this slab with Cl, CO and an adatom, a finer k-mesh than the energies' moved an energy of adsorption by up to 0.01 eV (0.5%), a wider cell (where the site was the same) by 0.01 eV (0.6%), and more held layers by 0.07 eV (3.3%), where the percentages are of those energies' mean size.", "method": "Plane-wave PAW DFT. rev-vdW-DF2 made the structures and vibrations, from starts that learned potentials proposed, and r²SCAN+rVV10, optB88-vdW and RPBE are single points on those structures. optB88-vdW is close kin to rev-vdW-DF2, so their agreement shows little, and RPBE has no dispersion, so it binds large fragments too weakly. A star marks what is adsorbed. Each fragment is alone in its cell on a clean face, where a film that grows is crowded and rough. Energies are electronic, with no zero-point energy unless they say so. The slab is Ru64, with its lowest 32 atoms held, in a cell of 1.02 nm² by 22.5 Å, with a dipole correction. Its k-mesh is 2×2 shifted for structures and 3×3 shifted for energies, which are extrapolated from a Gaussian smearing of 0.2 eV. Each energy had a search for lower electronic states. rev-vdW-DF2's also tested for a magnet, and the other methods have spin only where it found one. Free molecules and solids were relaxed in rev-vdW-DF2 too, in cells and meshes of their own, and each method has one cutoff for them and the slab. Atoms count as bonded within 1.22 times the sum of their covalent radii plus 0.1 Å, and hollows of different stacking aren't told apart. Wavenumbers are with the slab held still, so by the reduced mass the stretch of a bond to one of its atoms is too low, by up to about half where that atom is much the lighter.", "search": "The learned potential PET-MAD relaxed 112 starts, which were made by docking it at random sites. It then tried 64 changes to the lowest. Another learned potential relaxed 144 more starts. DFT relaxed 3 of the proposed structures.", "known_errors": ["Against 9 binding energies of H, O and small molecules on Ru, Rh and Ir, derived from measurements, the mean absolute error was 0.33 eV (29% of the mean size) in rev-vdW-DF2, 0.49 (43%) in r²SCAN+rVV10, 0.33 (29%) in optB88-vdW and 0.29 (25%) in RPBE. In rev-vdW-DF2, all of them were too strong. RPBE's error is mostly that of NH₃ and two alkanes, which it binds too weakly or not at all. In rev-vdW-DF2, 7 differences between them of over 0.2 eV (0.61 on average) were 25% off, and 100% had the right sign. So rev-vdW-DF2 missed our pass mark (0.2 eV and 25%, with differences under 50% off and 85% right in sign). Trends between faces are barely tested. No measured case had a halogen, a precursor or a large ligand, or was on Mo or a compound.", "A random 75 early fragments were searched again, about three times as hard and from another seed. In rev-vdW-DF2 that found a state over 0.1 eV lower (3% of a mean formation energy) in 6 of them, by at most 0.8 eV. The larger ones among them had had about 50 to 65 starts on PET-MAD, where later ones have 112."], "first_starts_that_became_something_else_on_PET-MAD": {"CH2CHCHC*": 11, "cyclo[CCHCH2CH]*": 6, "cyclo[CH(C)CH2CH]*": 3}, "formation_energy_eV": {"reaction": "4 CH4(g) → CHCH2CHC* + 6 H2(g)", "rev-vdW-DF2": 3.01, "r²SCAN+rVV10": 3.34, "optB88-vdW": 3.18, "RPBE": 4.57, "range": "1.56 eV, 44% of their mean size (0.33 eV without RPBE)", "signs": "agree"}, "in_rev-vdW-DF2": {"bonded": "C to 3 Ru (×2); C to 1 Ru; H to 1 Ru", "bonds_to_the_slab_Å": {"C1–Ru(s)": [1.98, 2.02, 2.1], "C2–Ru(s)": [2.35], "C7–Ru(s)": [2.08, 2.08, 2.28], "H8–Ru(s)": [1.97]}, "own_bonds_Å": {"C1–C2": 1.4, "C2–H3": 1.09, "C2–C4": 1.51, "C4–H5": 1.11, "C4–H6": 1.1, "C4–C7": 1.54, "C7–H8": 1.17}, "bader_charge_e": -0.84, "bader_charges_e": {"C1": -0.49, "C2": -0.08, "H3": 0.06, "C4": 0.06, "H5": 0.03, "H6": 0.03, "C7": -0.42, "H8": -0.02}, "work_function_eV": {"clean": 5.3, "with_it": 4.75}, "d_band_centre_of_the_bonded_atoms_when_clean_eV": -1.46, "largest_move_of_a_slab_atom_Å": 0.12, "wavenumbers_cm-1": "153 199 276 340 358 438 480 516 628 668 770 870 892 977 1101 1138 1192 1297 1353 1396 2290 2862 2929 3042", "poses_and_their_eV_above_it_on_the_structures_mesh": [["C to 3 Ru (×2); C to 1 Ru; H to 1 Ru", 0.0], ["C to 3 Ru (×2); C to 1 Ru; H to 1 Ru", 0.16], ["C to 3 Ru; C to 1 Ru; C to 2 Ru", 0.32]], "structure_Å": "C1 0.00 0.00 1.30; C2 0.61 -0.81 2.27; H3 1.38 -0.42 2.96; C4 -0.23 -1.99 2.70; H5 -0.88 -1.67 3.54; H6 0.38 -2.83 3.07; C7 -1.10 -2.40 1.50; H8 -2.03 -2.98 1.90; Ru(s) -1.36 -0.88 0.09; Ru(s) 0.06 1.56 0.09; Ru(s) 1.44 -0.90 0.07; Ru(s) -2.65 -3.21 0.04; Ru(s) 0.10 -3.28 0.04"}, "run_times": ["a search for a fragment's poses with the learned potential PET-MAD (72 atoms): 394 s on 16 vCPUs (AMD EPYC).", "relaxations with a learned potential, and not DFT (72 atoms): 19 s on one shared H100.", "rev-vdW-DF2 relaxation of a slab, 4 runs (64 to 72 atoms): 29 to 226 s each on 16 vCPUs (AMD EPYC, Intel Xeon).", "rev-vdW-DF2 single point on a slab, with a search for lower electronic states, 3 runs (64 to 72 atoms): 16 to 712 s each on 16 vCPUs (AMD EPYC, Intel Xeon).", "r²SCAN+rVV10 single point on a slab, with a search for lower electronic states, 2 runs (64 to 72 atoms): 130 to 203 s each on 16 vCPUs (AMD EPYC, Intel Xeon).", "optB88-vdW single point on a slab, with a search for lower electronic states, 2 runs (64 to 72 atoms): 32 to 44 s each on 16 vCPUs (AMD EPYC).", "RPBE single point on a slab, with a search for lower electronic states, 2 runs (64 to 72 atoms): 24 to 100 s each on 16 vCPUs (AMD EPYC, Intel Xeon).", "rev-vdW-DF2 force constants of an adsorbate by finite differences in the DFT code, 2 runs (72 atoms): 321 to 793 s each on 16 vCPUs (AMD EPYC, Intel Xeon)."]}